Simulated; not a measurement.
{"formula": "Pb6(Te2O6)(TeO3)2Br4", "space_group": "C2/m", "property": "orbital make-up of the electronic states", "method": {"name": "r²SCAN, with Löwdin's projections of the states", "program": "our DFT code", "known_error": "In our tests on 61 crystals, our DFT code and VASP agreed within 0.05 eV on a centre and 1 point on a share nine times in ten, but another choice of orbitals often changes a share by 10 to 60% of itself, and typically moves a centre by 0.1 eV, or by 0.3 for an early metal's d and 0.7 for a metal's p."}, "notes": ["Our DFT code projects the states on free atoms' orbitals, made orthogonal by Löwdin's method, and our own script averages over energy, so counts and shares are approximate.", "A shell's centre is the mean energy of the middle 80% of its filled states, over all its element's atoms, and its marks are the means around their 10% and 90% points. Its count includes its share of the bonds, so a formally empty shell has one too.", "What a shell has below the lowest energy that is counted, as in the 2s bands of N, O and F, is left out, so its count can be short.", "Energies are from the valence-band top, and states are counted down to −12 eV, or −17 for Pb 6s and Te 5s. A shell may have gaps between its marks, so its centre is a mean and needn't be a level. Weight in a distant band can pull a mark far out, and the centre too.", "The shares of the highest filled and the lowest empty state are means over any states that are degenerate with them. Those within 0.3 eV can differ, since a flatter band nearby can outweigh that state.", "The rest of the states lies in shells that aren't named, such as most elements' outer s, or in no orbital, as between the atoms.", "These states are calculated without spin–orbit coupling, which would split Br 4p, Pb 6p and Te 5p.", "The remaining notes are on the crystal's structure and ground state.", "The gap in r²SCAN is typically 20 to 30% too narrow, by our tests.", "With spin–orbit coupling a gap in r²SCAN is usually too narrow, so it needn't be nearer the real one than the gap without."], "values": {"filled_shells": {"Pb 6s": {"electrons_per_atom": 1.9, "centre_eV": -5.49, "lower_mark_eV": -7.3, "upper_mark_eV": -0.5}, "Pb 6p": {"electrons_per_atom": 0.9, "centre_eV": -2.9, "lower_mark_eV": -5.1, "upper_mark_eV": -1.3}, "Te 5s": {"electrons_per_atom": 1.4, "centre_eV": -8.69, "lower_mark_eV": -10.9, "upper_mark_eV": -1.5}, "Te 5p": {"electrons_per_atom": 2.0, "centre_eV": -4.24, "lower_mark_eV": -6.1, "upper_mark_eV": -1.5}, "Br 4p": {"electrons_per_atom": 5.5, "centre_eV": -1.21, "lower_mark_eV": -2.8, "upper_mark_eV": -0.4}, "O 2p": {"electrons_per_atom": 4.9, "centre_eV": -2.77, "lower_mark_eV": -6.2, "upper_mark_eV": -0.9}}, "shares_within_0.3_eV_of_the_valence_band_top_percent": {"O 2p": 39, "Br 4p": 35, "Pb 6s": 16, "Te 5s": 4, "Te 5p": 3, "Pb 6p": 1, "the rest": 2}, "shares_within_0.3_eV_of_the_conduction_band_bottom_percent": {"Pb 6p": 48, "Te 5p": 20, "O 2p": 10, "Te 5s": 5, "Br 4p": 2, "Pb 6s": 1, "the rest": 14}, "shares_of_the_highest_filled_state_percent": {"O 2p": 46, "Br 4p": 24, "Pb 6s": 12, "Te 5s": 9, "Te 5p": 5, "Pb 6p": 1, "the rest": 3}, "shares_of_the_lowest_empty_state_percent": {"Pb 6p": 52, "Te 5p": 19, "O 2p": 8, "Te 5s": 3, "Br 4p": 2, "the rest": 16}}, "structure": {"cell": {"a": 17.074, "b": 5.701, "c": 11.133, "beta": 105.06}, "sites": [["Pb", "4i", 0.0253, 0, 0.2002], ["Pb", "4i", 0.2572, 0, 0.208], ["Pb", "4i", 0.3349, 0, 0.6112], ["Te", "4i", 0.1307, 0, 0.5823], ["Te", "4i", 0.3996, 0, 0.9484], ["Br", "4i", 0.182, 0, 0.8989], ["Br", "4i", 0.461, 0, 0.3074], ["O", "4g", 0, 0.287, 0], ["O", "4i", 0.1158, 0, 0.4102], ["O", "8j", 0.1313, 0.2688, 0.184], ["O", "8j", 0.2105, 0.2375, 0.6131]], "relaxed_in": "r²SCAN", "starting_structure": "a measured one from the Crystallography Open Database"}, "ground_state": {"method": "r²SCAN", "program": "our DFT code", "energy_above_hull_meV_per_atom": 0, "magnetic_order": "none"}, "run_times": {"this_property": ["Our DFT code, r²SCAN single point with density of states (26 atoms, 75 k-points, 726-point k-mesh for the density of states): 1.9 min on 16 vCPUs (AMD EPYC)."]}}